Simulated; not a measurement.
{"formula": "LiTl2CuSe2", "space_group": "Ibam", "property": "one free layer's structure and bands, and the energy to peel it off the crystal", "method": {"name": "r²SCAN+rVV10, with HSE06 for the gap that is marked so", "program": "dft", "known_error": "In our tests its exfoliation energies lay within the wide scatter of measurements for three crystals and 35% under the one measurement for a fourth, the gaps of 11 monolayers were on average a fifth narrower than tunnelling spectra give on a substrate (which itself narrows them), and the ionisation energies of three dichalcogenides were within 0.15 eV of the usual values on a substrate, so that with the narrow gaps their affinities came out 0.4 to 0.6 eV too large, while wide-gap BN's ionisation energy was 1.5 eV too small. Those tests were all without HSE06."}, "notes": ["Energies are for each Å² that the layer has in the crystal.", "X lies along the layer's a, and Y along its b.", "The layer's other figures leave out spin–orbit coupling.", "The layer was relaxed with about 14 Å of vacuum between its images, keeping its symmetry, and wasn't tested for distortions or unstable vibrations. Its cell is converged to about 0.3% by its stress, with any steps made between relaxations in fixed cells.", "The space group and the ground state are the bulk crystal's, as are the sizes of the errors in the later notes, though their warnings about the method hold for the layer too.", "The remaining notes are on the crystal's structure and ground state.", "r²SCAN+rVV10 puts Cu's and Ag's filled d levels too high, so such a compound's gap is typically 0.6 to 1.1 eV too narrow, and can close.", "With spin–orbit coupling a gap in r²SCAN+rVV10 is usually too narrow, so it needn't be nearer the real one than the gap without."], "caution": "Some of these results are doubtful; see the notes after them.", "structure": {"free_layer": {"layer_group_in_its_standard_setting": "pmaa", "cell": {"a": 5.647, "b": 5.715, "gamma": 90.0}, "columns": ["element", "x", "y", "height_Å"], "atoms": [["Li", 0.25, 0.0, 0.0], ["Li", 0.75, 0.0, 0.0], ["Tl", 0.0, 0.7441, -2.939], ["Tl", 0.5, 0.2559, -2.939], ["Tl", 0.0, 0.2559, 2.939], ["Tl", 0.5, 0.7441, 2.939], ["Cu", 0.25, 0.5, 0.0], ["Cu", 0.75, 0.5, 0.0], ["Se", 0.0, 0.2528, -1.519], ["Se", 0.5, 0.7472, -1.519], ["Se", 0.0, 0.7472, 1.519], ["Se", 0.5, 0.2528, 1.519]], "relaxed_in": "r²SCAN+rVV10"}, "bulk_crystal": {"cell": {"a": 5.795, "b": 16.476, "c": 5.746}, "sites": [["Li", "4a", 0, 0, 0.25], ["Tl", "8j", 0.2441, 0.3262, 0], ["Cu", "4b", 0.5, 0, 0.25], ["Se", "8j", 0.2463, 0.5901, 0]], "relaxed_in": "r²SCAN+rVV10", "starting_structure": "a calculated one from the Alexandria database"}}, "values": {"exfoliation_energy_meV_per_Å2": 25.8, "exfoliation_energy_meV_per_atom": 72, "layer_band_gap_eV": 1.13, "layer_gap_is_direct": null, "layer_least_direct_gap_eV": 1.21, "layer_least_direct_gap_at": "Γ", "layer_band_gap_hse06_eV": 1.56, "layer_band_gap_with_spin_orbit_eV": 1.1, "layer_ionisation_energy_eV": 3.69, "layer_electron_affinity_eV": 2.56, "layer_magnetic_order": "none", "layer_thickness_between_outermost_nuclei_Å": 5.88, "layer_strain_when_freed_percent": {"least": -1.7, "greatest": -1.4}, "layer_spacing_in_the_crystal_Å": 8.24, "shortest_contact_between_layers_Å": 3.82}, "ground_state": {"method": "r²SCAN+rVV10", "program": "dft", "energy_above_hull_meV_per_atom": 26, "magnetic_order": "none"}, "notes_on_the_results": {"notes": ["The layer's gap comes out indirect, with its valence top at a point 0.6 of the way from Γ to X and its conduction bottom at Γ, but by under 0.1 eV, too little for the method to settle.", "In HSE06, by the DFT code, at the same positions and without spin–orbit coupling, the layer's gap is 1.56 eV, direct or nearly so. The crystal's gap in HSE06 is 0.80 eV.", "In the DFT code's r²SCAN+rVV10, the layer's gap is 1.10 eV with spin–orbit coupling and 1.13 eV without.", "The shortest contact between the crystal's layers is Tl–Tl, which may be partly a chemical bond, unlike those in the van der Waals crystals of our tests."]}, "run_times": {"this_property": ["r²SCAN+rVV10 single point, 6 runs (12 atoms): from 19 s (16 k-points, cell with vacuum) to 81 s (180 k-points) on 4 vCPUs (Intel Xeon), summing to 5.2 min.", "r²SCAN+rVV10 single point, 2 runs (12 atoms, 180 k-points): 7 to 8 s each on 16 vCPUs (AMD EPYC).", "r²SCAN+rVV10 relaxation in a fixed cell, 4 runs (12 atoms, 36 k-points, cell with vacuum): from 11 s to 32 s (both of those: 4 steps) on 16 vCPUs (Intel Xeon), summing to 74 s.", "r²SCAN+rVV10 single point with band energies, 4 runs (12 atoms, 16 k-points, cell with vacuum): from 8 s to 34 s (both of those: bands at 46 k-points) on 16 vCPUs, summing to 76 s.", "HSE06 single point with band energies (12 atoms, 30 k-points, bands at 3 k-points): 45 s on 32 vCPUs (Intel Xeon).", "HSE06 single point with band energies (12 atoms, 64 k-points, bands at 5 k-points): 47 s on 16 vCPUs (Intel Xeon).", "HSE06 single point (12 atoms, 64 k-points): 32 s on 16 vCPUs (Intel Xeon).", "r²SCAN+rVV10+SOC single point with band energies (12 atoms, 12 k-points, bands at 12 k-points, cell with vacuum): 23 s on 16 vCPUs (Intel Xeon).", "Together these used 1.9 vCPU-hours."]}}